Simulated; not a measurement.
{"formula": "CePt2In7", "space_group": "I4/mmm", "property": "a calculation that gave no result", "of": {"calculation": "magnetocrystalline anisotropy", "settings": {"functional": "r2SCAN", "self-consistent": false}}, "method": {"name": "magnetocrystalline anisotropy, for the crystal as relaxed in r²SCAN", "program": "dft"}, "notes": ["The remaining notes are on the crystal's structure and ground state.", "r²SCAN leaves the 4f electron of trivalent Ce at the Fermi level, which can make an insulator a metal. A partly filled 4f shell has several states in r²SCAN, and a calculation can end in one that is up to 0.1 eV per atom above the lowest.", "r²SCAN can give a metal moments that are too large, or that the real one lacks, and can choose the wrong order."], "caution": "The crystal's structure or ground state is in some doubt; see the notes after the results.", "structure": {"cell": {"a": 4.644, "c": 21.682}, "sites": [["Ce", "2a", 0, 0, 0], ["Pt", "4e", 0, 0, 0.1741], ["In", "2b", 0, 0, 0.5], ["In", "4d", 0, 0.5, 0.25], ["In", "8g", 0, 0.5, 0.1075]], "relaxed_in": "r²SCAN", "starting_structure": "a calculated one from the Materials Project"}, "ground_state": {"method": "r²SCAN", "program": "dft", "energy_above_hull_meV_per_atom": 0, "magnetic_order": "antiferromagnetic"}, "notes_on_the_results": {"notes": ["The anisotropy is not settled, since the spins' response to spin–orbit coupling could not be solved.", "The remaining notes are on the crystal's structure and ground state.", "Learned potentials relaxed some other structures of this formula and put them higher, and DFT didn't calculate them, so one may still be lower."]}, "run_times": {"this_calculation": ["r²SCAN single point with force-theorem magnetic anisotropy, stopped by an error (20 atoms, 96 k-points, spin-polarised): 3.9 min on 16 vCPUs (AMD EPYC)."]}}